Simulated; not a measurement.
{"step": "O–H → H on another O, sought towards the channel's middle, in a cell of charge +1", "site": "one of the stack's own O atoms", "place": "0.0 Å into the amorphous HfO₂ from interface 1, amorphous In₂O₃ under amorphous HfO₂", "stack": "amorphous HfO₂ on amorphous In₂O₃", "series": ["a proton's hop in amorphous HfO₂, towards the channel's middle, in a stack of amorphous HfO₂ on amorphous In₂O₃, by its depth at interface 1, amorphous In₂O₃ under amorphous HfO₂"], "model": "The clean cell has 250 atoms and is 11.0 × 11.0 Å in the plane. It repeats 14 Å of amorphous In₂O₃ and 12 Å of amorphous HfO₂, with no vacuum. The periodic stack has 14 Å of amorphous In₂O₃ and 12 Å of amorphous HfO₂, with two abrupt interfaces and no hydrogen. Both glasses were melted and quenched together, with walls to keep their cations from mixing, on the learned potential NEP89, and then annealed on the learned potential PET-MAD, while a restraint kept the layers from polarising along the normal. This one was chosen from 8 that r²SCAN relaxed, by their energies, gaps, built-in fields and odd coordinations. r²SCAN aged it by keeping whichever of 420 local disturbances lowered it without ordering the glass further, and relaxed its atoms and its period at a fixed area. It is one model of many possible local structures.", "method": "Plane-wave PAW DFT in our DFT code, with waves that fade out about a cutoff of 510 eV and end at 561, the one k-point (¼, ¼, ¼) and 0.01 eV of Gaussian smearing. A model of springs sketched routes for this step, with its possible partners and the sides from which they meet. A learned potential followed those, and proposed 4 routes. The meta-GGA r²SCAN took a single point at each one's top, and relaxed the ends of each, with all atoms free in a fixed lattice. It ran a climbing-image nudged elastic band of five inner images on 3 of them, and the one with about the lowest top is given, with a preference for the named bonds and for low ends. The screened hybrid HSE06 then relaxed that route's ends and band again. The values in the double range-separated hybrid HISS are single points on HSE06's structures. A charge's periodic images are removed by this study's own solution of Komsa and Pasquarello's model for layered dielectrics. A band edge is the bulk's in the same functional, lined up by the potential in its layer. Every functional's start, top and end were solved with a search for lower electronic states. This is one step at one site of one model, and another mechanism can be lower. The energies have no vibrations, tunnelling or temperature.", "known_errors": "Against 10 measured activation energies of H₂'s reaction with dangling bonds and of the H's loss, with zero-point terms, HSE06 was 0.35 eV off on average (16% of their size). That missed our marks, but beat predicting no change between like cases. The others' mean misses were: HISS 0.36 eV (17%), r²SCAN 0.39 eV (18%). At the Si and Ge of a channel, its barriers counted from H₂ in the gas were on average 0.33 eV too low (21%), and its energies to free an H atom 0.48 eV too high (18%). Some of the measured barriers count from H₂ dissolved in the oxide, which could move that first error by 0.1 eV (6%) either way. Those are all in Si, SiGe, SiC or SiO₂, and no other material's, passivant's or step's energy was checked. In 162 cases drawn at random, a wider search from another seed found a top over 0.1 eV lower in r²SCAN for 11, by up to 1.05 eV (65% of its barrier). In 124 cases, VASP's r²SCAN barrier on the same structures differed by 0.01 eV on average (0.9%).", "notes": ["In HSE06 and r²SCAN the top is that of the reactants' approach, and O113–H251 breaks between later images, so no rates are given.", "In r²SCAN an atom over 5 Å away moves by over 0.4 Å between the ends, so the energies may include a change in the stack itself.", "The two paths differ in whether In13–O90, In38–O126 and In13–O174 change, so some of the functionals' spread may come from that."], "conventions": "The reaction energy is the end's less the start's. Each is this route's own local minimum, with the reactants or the products side by side, and their lowest form can lie well under it. Atoms keep their numbers in the clean stack, but for added ones and the site's own H, which follow those, and z runs across the layers. Each near atom is given in one periodic image, so a bond may cross the cell's edge. An IAO charge is an atom's charge in our DFT code's intrinsic atomic orbitals. This thin cell's gap is wider than the bulk's, so it can hold a carrier on atoms that it would leave in a thick layer.", "bonds_in_HSE06": {"broken": ["O113–H251", "Hf139–O250"], "formed": ["O113–Hf142", "O220–H251"]}, "barrier_eV": {"HSE06": 0.15, "HISS": 0.13, "r²SCAN": 0.2}, "reverse_barrier_eV": {"HSE06": 0.81, "HISS": 0.88, "r²SCAN": 0.76}, "reaction_energy_eV": {"HSE06": -0.66, "HISS": -0.75, "r²SCAN": -0.56}, "agreement_of_the_functionals": {"spread_of_the_barrier": "0.07 eV, or 47% of HSE06's barrier", "all_give_the_reaction_energy_one_sign": true}, "paths": {"HSE06": {"distance_along_it_angstrom": [0.0, 0.56, 1.2, 1.81, 2.32, 3.02, 3.65], "uncorrected_energy_eV": [0.0, 0.03, 0.14, 0.1, -0.2, -0.59, -0.69], "lengths_angstrom": {"O113–Hf142": [3.27, 3.18, 3.12, 3.06, 2.96, 2.64, 2.41], "O113–H251": [0.97, 0.97, 0.98, 1.02, 1.5, 2.09, 2.57], "Hf139–O250": [2.59, 2.74, 2.93, 3.09, 3.09, 3.05, 3.05], "O220–H251": [2.7, 2.53, 1.93, 1.57, 1.03, 0.97, 0.97]}}, "r²SCAN": {"distance_along_it_angstrom": [0.0, 0.55, 1.18, 1.79, 2.33, 3.01, 3.63], "uncorrected_energy_eV": [0.0, 0.07, 0.2, 0.18, -0.08, -0.48, -0.58], "lengths_angstrom": {"In13–O90": [2.29, 2.34, 2.35, 2.43, 2.59, 2.62, 2.81], "In13–O174": [2.57, 2.52, 2.51, 2.45, 2.32, 2.31, 2.24], "In38–O126": [2.36, 2.44, 2.46, 2.59, 2.71, 2.72, 2.84], "O113–Hf142": [3.26, 3.16, 3.12, 3.05, 2.95, 2.6, 2.38], "O113–H251": [0.98, 0.98, 0.99, 1.03, 1.47, 2.07, 2.52], "Hf139–O250": [2.5, 2.65, 2.82, 3.0, 3.0, 2.96, 2.96], "O220–H251": [2.74, 2.43, 1.84, 1.56, 1.05, 0.98, 0.98]}}}, "hydrogen's_vibrations_in_r²SCAN": {"moving_atoms_with_all_others_held": ["H251"], "harmonic_modes_per_cm": {"start": [712, 981, 3382], "top": [472, 1105, 3154], "end": [766, 1060, 3433]}, "note": "The top's unstable mode needs atoms that are held here, so it isn't among these, and the top's zero-point term keeps a mode too many.", "zero_point_energy_to_add_eV": {"barrier": {"H": -0.021, "D": -0.015}, "reverse_barrier": {"H": -0.033, "D": -0.023}, "reaction_energy": {"H": 0.011, "D": 0.008}}}, "electrons_in_HSE06": {"gap of amorphous In₂O₃, eV": 2.04, "start": {"iao_charges": {"H251": 0.37, "O113": -0.75, "O220": -0.84}}, "top": {"iao_charges": {"H251": 0.36, "O113": -0.77, "O220": -0.85}}, "end": {"iao_charges": {"H251": 0.36, "O113": -0.82, "O220": -0.74}}}, "ends_in_HSE06": {"start": [{"atom": "H251", "bonds_angstrom": {"O113": 0.974}}, {"atom": "O113", "bonds_angstrom": {"H251": 0.974, "In21": 2.237, "Hf156": 2.263, "Hf139": 2.288}, "bond_angles_degrees": [81.7, 98.1, 104.0, 106.3, 123.0, 128.3]}, {"atom": "O220", "bonds_angstrom": {"In3": 2.048, "In21": 2.163, "In12": 2.167}, "bond_angles_degrees": [102.8, 116.3, 126.4]}], "end": [{"atom": "H251", "bonds_angstrom": {"O220": 0.972}}, {"atom": "O113", "bonds_angstrom": {"Hf156": 2.147, "Hf139": 2.176, "In21": 2.303, "Hf142": 2.412}, "bond_angles_degrees": [92.3, 95.0, 104.1, 114.8, 117.0, 128.1]}, {"atom": "O220", "bonds_angstrom": {"H251": 0.972, "In3": 2.176, "In21": 2.299}, "bond_angles_degrees": [81.4, 95.2, 120.2]}]}, "near_atoms_in_HSE06_angstrom": {"start": {"H251": [-0.46, 0.11, 0.46], "O113": [0.18, -0.62, 0.61], "O220": [0.31, 0.46, -2.11], "O237": [-0.12, 1.97, 0.29], "In21": [0.37, -1.58, -1.4], "Hf139": [1.43, 1.08, 1.49], "In3": [-1.26, 1.6, -1.45], "Hf156": [-0.87, -1.61, 2.35], "O203": [-2.55, -0.69, 1.59], "O107": [2.59, 1.68, -0.09], "O243": [0.22, 0.06, 3.05], "O130": [2.43, -1.07, -1.56], "O225": [-1.59, -2.29, -1.67], "In12": [2.4, 1.03, -2.12], "O120": [-2.8, 0.12, -1.77], "In17": [-3.07, -1.54, -0.28], "O89": [1.17, -3.19, 0.01], "O126": [-1.63, -3.08, 1.07], "O185": [-3.04, 1.92, 0.09], "O250": [3.03, -0.95, 1.31], "O190": [-1.99, 1.76, 2.49], "Hf142": [2.25, -2.9, 1.69], "O55": [0.41, -3.16, 2.74], "O245": [2.58, -1.85, 3.53], "O226": [-1.61, 0.66, -4.65], "O111": [2.73, 0.7, -4.14]}, "top, those over 0.1 Å from the start": {"H251": [0.0, 0.0, 0.0], "O113": [0.36, -0.61, 0.67], "O220": [0.26, 0.38, -1.87], "O237": [-0.1, 2.11, 0.3], "In21": [0.4, -1.73, -1.42], "Hf139": [1.34, 1.18, 1.55], "O126": [-1.69, -2.98, 1.07], "O250": [3.23, -1.04, 1.32]}, "end, those over 0.1 Å from the start": {"H251": [0.61, 0.83, -0.91], "O113": [0.73, -0.95, 0.94], "O220": [0.33, 0.5, -1.78], "In21": [0.44, -1.72, -1.21], "Hf139": [1.28, 1.06, 1.58], "In3": [-1.44, 1.66, -1.3], "Hf156": [-0.8, -1.54, 2.33], "O203": [-2.44, -0.56, 1.55], "O243": [0.12, 0.16, 3.13], "In12": [2.65, 0.96, -2.11], "O89": [1.21, -3.38, -0.06], "O126": [-1.73, -2.96, 1.08], "O250": [3.47, -1.06, 1.37], "Hf142": [2.17, -2.76, 1.63], "O245": [2.48, -1.72, 3.51], "O226": [-1.51, 0.62, -4.6]}}, "other_routes_in_r²SCAN": ["Its top lies 0.01 eV under the given one's.", "Its top lies 0.01 eV over the given one's."], "run_times": ["r²SCAN relaxation in our DFT code (250 atoms): 114 s on 16 vCPUs (AMD EPYC).", "r²SCAN single point with a search for lower states in our DFT code, 4 runs (250 to 251 atoms): 150 to 168 s each on 32 vCPUs (AMD EPYC).", "sketches of the reaction's routes from a model of springs: 3 s on 2 vCPUs (AMD EPYC).", "searches for saddles and their ends with a learned potential, and not DFT (251 atoms): 22 s on one shared H100.", "r²SCAN single point in our DFT code, 4 runs (251 atoms): 57 to 67 s each on 16 vCPUs (AMD EPYC).", "r²SCAN relaxation of a reaction's end in our DFT code, 8 runs (251 atoms): 130 to 267 s each on 16 vCPUs (AMD EPYC, Intel Xeon).", "r²SCAN elastic band in our DFT code, 3 runs (251 atoms): 433 to 513 s each on 32 vCPUs (AMD EPYC).", "r²SCAN relaxation of a reaction's end in our DFT code, 2 runs (251 atoms): 12 to 15 s each on one H100.", "r²SCAN elastic band in our DFT code (251 atoms): 51 s on one H100.", "HSE06 relaxation in our DFT code (250 atoms): 29 s on one H200.", "HSE06 single point with a search for lower states in our DFT code, 4 runs (250 to 251 atoms): 55 to 60 s each on one H200.", "HSE06 relaxation of a reaction's end in our DFT code, 2 runs (251 atoms): 20 to 29 s each on one H200.", "HSE06 elastic band in our DFT code (251 atoms): 120 s on one H100.", "HISS single point with a search for lower states in our DFT code, 2 runs (251 atoms): 92 to 103 s each on one H100.", "HISS single point with a search for lower states in our DFT code, 2 runs (250 to 251 atoms): 75 to 83 s each on one H200.", "r²SCAN displacements of hydrogen in our DFT code, 3 runs (251 atoms): 278 to 413 s each on 16 vCPUs (AMD EPYC, Intel Xeon)."]}